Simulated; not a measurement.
{"property": "XPS core-level shifts at a defect", "host": "wurtzite AlN", "formula": "AlN", "space_group": "P6_3mc", "defect": "Zr on a site of Al next to an interstitial H", "symbol": "Zr_Al–H_i(0)", "charge": 0, "series": ["Core-level shifts of Zr in wurtzite AlN", "Core-level shifts of the host's atoms around a guest on a site of Al next to an interstitial H in wurtzite AlN"], "method": "Every value is calculated by DFT, and not measured, in the plane-wave PAW program VASP 6.6.1. The cell has 160 sites, on a lattice from r²SCAN in our DFT code, with one mean-value k-point, a cutoff of 410 eV and the PAW files Al_GW, H, N and Zr_sv. The start is the lowest state of this charge in an earlier search of many sites, shapes and spins, in r²SCAN and HSE06. Its relaxation is in the meta-GGA r²SCAN, as a closed shell. That state's bonds, charges and core levels are used to choose at most three atoms, within 5.5 Å of the defect. On that structure, r²SCAN, the screened hybrid HSE06 and the GGA PBEsol give each one's binding energy as the difference of two total energies (ΔSCF), without and with a whole core hole. Its electron leaves the cell, the valence electrons relax, and the atoms and the other core electrons are held. The hole has no spin, and there is no spin–orbit coupling. Such an energy holds a constant of the PAW file, so only its shift is given, from a reference in the same supercell. Our own code aligns each cell with the perfect one by its far atoms' core levels, and takes out the potential of a charged defect's images, as Kumagai and Oba's point charges (Phys. Rev. B 89, 195205) in the crystal's calculated static permittivity. Bader charges are from critic2, with the smooth valence density summed in the whole density's basins, so they can differ from all-electron ones. The warm-ups start from neutral atoms' density, which in a charged cell draws a harmless warning from VASP's mixer (BRMIX).", "definitions": "A positive shift is to a higher binding energy. It's that between two peaks of one sample, with one Fermi level, in the limit of few defects. A defect that moves the Fermi level also moves all the peaks together, which isn't counted. A charged defect's own potential is counted, with no screening by free carriers or by a nearby defect of the other sign. The initial-state part is from the Kohn–Sham core level in the ground state, and the screening part is the rest, which is negative where the electrons screen the hole better than at the reference. The final state is the one that an SCF with a closed shell reached, and there are no satellites, widths or intensities. Few atoms lie beside a dilute defect, so a shift doesn't show that its peak could be seen. A small v is a vacancy.", "lab_check": "This method missed its lab check, whose mark was a mean miss of 25%. On 36 shifts of a host's atom with one or two known bonds changed, r²SCAN's mean miss was 0.63 eV, or 56% of the measured shifts' mean size (59% in HSE06 and 52% in PBEsol). Of the 34 that were measured at 0.3 eV or more, it gave 33 the right sign and 1 almost no shift, but it gave the smaller shift of Si–H in silicon the wrong sign. All are lines of O, C, Si, Ge or As, so no metal's line was checked, and none was measured at a lone defect in a bulk crystal. They are of the same bond at a surface, at an interface or in a film, where its strain, screening and charge differ. Our shift was too large in 13 of the 14 where our defect was charged (mostly O–H), and too small in 15 of the 22 where it was neutral. On 6 shifts between two forms of a guest, mostly in heavily doped or implanted samples, r²SCAN's mean miss was 2.55 eV (89%), with every sign right. Most of that miss is from two shifts in SiO₂ between forms of opposite charge, which it made about 2.5 times too large.", "known_error": "In our tests in r²SCAN, a cell about twice as large moved 35 shifts at 16 charged defects by a mean 0.02 eV (1.5% of their mean size) and at most 0.08, and 12 shifts at 6 neutral ones by a mean 0.04 eV (6%) and at most 0.15, at a deep defect in silicon. A cutoff of 600 eV with harder PAW files for the light elements moved 20 shifts by a mean 0.01 eV (0.7%). Like atoms' core levels in the perfect cells differ by up to 0.04 eV, and mostly by under 0.01, so a shift of under 0.1 eV means little. Searching 61 defects again, with three times the random moves, found a lower state at 7 of their 183 stable charges (4%).", "notes": ["H has no core level."], "lines": [{"line": "Zr 3d", "atom": "Zr1", "which": "the defect's own Zr", "neighbours_in_r²SCAN": "1 H at 1.86 Å and 5 N at 2.05 to 2.92 Å", "Bader_charge_in_r²SCAN_e": 2.25, "against": "the line of Zr_Al(+1) in the same crystal", "shift_eV": {"r²SCAN": -0.87, "HSE06": -0.89, "PBEsol": -0.85}, "agreement_between_methods": "The three methods agree on the sign. They span 0.04 eV, or 5% of their mean size.", "parts_in_r²SCAN_eV": {"initial_state": -0.82, "screening": -0.05}, "alignment_and_images_included_in_r²SCAN_eV": -0.4, "reference_sites_in_r²SCAN": [{"neighbours": "5 N at 2.04 to 2.91 Å", "Bader_charge_e": 2.26}]}, {"line": "N 1s", "atom": "N5", "which": "the N whose bonds the defect changes most, or one of several such, which is on or near a site of its own, 2.1 Å from the nearest part of the defect", "neighbours_in_r²SCAN": "3 Al at 1.86 to 1.91 Å and 1 Zr at 2.05 Å", "Bader_charge_in_r²SCAN_e": -2.18, "against": "the line of N in the perfect crystal", "shift_eV": {"r²SCAN": -0.25, "HSE06": -0.24, "PBEsol": -0.22}, "agreement_between_methods": "The three methods agree on the sign. They span 0.03 eV, or 13% of their mean size.", "parts_in_r²SCAN_eV": {"initial_state": -0.02, "screening": -0.23}, "alignment_and_images_included_in_r²SCAN_eV": 0.1, "reference_sites_in_r²SCAN": [{"neighbours": "4 Al at 1.89 to 1.90 Å", "Bader_charge_e": -2.4}]}, {"line": "N 1s", "atom": "N15", "which": "of the N at and around the defect, the one with the largest initial-state shift, which is on or near a site of its own, 2.9 Å from the nearest part of the defect", "neighbours_in_r²SCAN": "4 Al at 1.91 to 1.95 Å and 1 Zr at 2.92 Å", "Bader_charge_in_r²SCAN_e": -2.39, "against": "the line of N in the perfect crystal", "shift_eV": {"r²SCAN": 0.35, "HSE06": 0.37, "PBEsol": 0.33}, "agreement_between_methods": "The three methods agree on the sign. They span 0.04 eV, or 11% of their mean size.", "parts_in_r²SCAN_eV": {"initial_state": 0.49, "screening": -0.14}, "alignment_and_images_included_in_r²SCAN_eV": 0.1, "reference_sites_in_r²SCAN": [{"neighbours": "4 Al at 1.89 to 1.90 Å", "Bader_charge_e": -2.4}]}], "structure_in_r²SCAN": {"shape": "One Zr lies on a 4-fold site of Al, with 1 H at 1.86 Å and 5 N at 2.05 to 2.92 Å. One H lies between the sites, with 2 Al at 1.81 Å and 1 Zr at 1.86 Å. Those two atoms are 1.86 Å apart.", "largest_force_eV_per_Å": 0.02, "triplet_above_the_closed_shell_at_this_structure_and_k_point_eV": 3.83, "nearest_and_most_shifted_atoms": {"columns": "atom, x, y and z (Å from the defect's middle), Bader charge (e), and initial-state shift (eV; Al 2p, N 1s and Zr 3d) from its own site in the perfect crystal, or for one of the defect's own atoms from its reference", "rows": ["Zr1 -0.751 -0.433 -0.344 +2.25 -0.82", "H2 0.751 0.433 0.344 -0.72 –", "Al3 2.248 -0.407 -0.219 +2.41 -0.04", "Al4 0.777 2.155 -0.217 +2.41 -0.03", "N5 0.879 -1.517 -0.962 -2.18 -0.02", "N6 -0.867 1.522 -0.960 -2.18 -0.03", "N7 -0.847 -0.490 1.764 -2.21 +0.20", "N8 -2.529 -1.460 -0.889 -2.26 -0.05", "N9 2.371 1.368 -0.908 -2.38 -0.38", "N10 2.324 -0.484 1.700 -2.38 -0.14", "N11 0.745 2.256 1.703 -2.38 -0.13", "Al12 2.296 1.324 2.258 +2.40 -0.03", "Al13 0.763 -1.373 2.276 +2.40 +0.11", "Al14 -0.806 1.348 2.279 +2.40 +0.11", "N15 -0.821 -0.475 -3.265 -2.39 +0.49", "Al16 -0.825 1.387 -2.825 +2.40 +0.05", "Al17 3.871 2.233 -0.261 +2.40 -0.23", "N18 3.822 -1.353 -0.827 -2.39 -0.16", "N19 0.752 3.994 -0.822 -2.39 -0.15", "Al20 3.862 -1.374 2.249 +2.40 -0.16", "Al21 -0.819 -0.475 -5.214 +2.40 +0.27"]}, "references": {"Zr_Al(+1)": "One Zr lies on a 4-fold site of Al, with 5 N at 2.04 to 2.91 Å."}, "primitive_cell_Å": ["3.1071 0.0000 0.0000", "-1.5536 2.6908 0.0000", "0.0000 0.0000 4.9789"], "supercell_matrix": [[-4, 0, 0], [1, -2, 2], [2, 5, 0]], "nearest_image_Å": 12.4}, "run_times": ["r²SCAN relaxation in VASP, with core levels and a triplet's single point, 2 runs (160 to 161 atoms): 414 to 548 s each on 16 vCPUs (AMD EPYC).", "r²SCAN relaxation of the perfect cell in VASP, with core levels (160 atoms): 205 s on 16 vCPUs (AMD EPYC).", "r²SCAN single point in VASP, and its Bader charges in critic2, 3 runs (160 to 161 atoms): 245 to 254 s each on 16 vCPUs (AMD EPYC, Intel Xeon).", "r²SCAN single points without a core hole and with each, in VASP, from a semilocal warm-up, 3 runs (160 to 161 atoms): 313 to 1,187 s each on 16 vCPUs (AMD EPYC, Intel Xeon).", "HSE06 single point without a core hole, in VASP, from a semilocal warm-up, 3 runs (160 to 161 atoms): 559 to 676 s each on 16 vCPUs (AMD EPYC, Intel Xeon).", "HSE06 single point with a core hole, in VASP, from a semilocal warm-up, 5 runs (160 to 161 atoms): 388 to 615 s each on 16 vCPUs (AMD EPYC, Intel Xeon).", "PBEsol single points without a core hole and with each, in VASP, from a semilocal warm-up, 3 runs (160 to 161 atoms): 100 to 584 s each on 16 vCPUs (AMD EPYC, Intel Xeon).", "PBEsol single point without a core hole, in VASP, from a semilocal warm-up (160 atoms): 59 s on 16 vCPUs (Intel Xeon)."]}